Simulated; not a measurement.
{"formula": "PbBi2S4", "space_group": "Pnma", "property": "the elastic constants, and the bulk, shear and Young's moduli", "method": {"name": "small strains, starting from the crystal as relaxed in PBE+D3", "program": "our DFT code", "run_in": "PBE+D3", "as_run": ["Our DFT code strained the relaxed crystal, in PBE+D3."], "in_general": "The cell is strained slightly along each independent direction, its atoms are relaxed, and the elastic constants are read from the stresses, in the ground state's own method and magnetic order. The moduli are Hill's means for a dense polycrystal at 0 K. They say how a perfect crystal gives at first, and nothing of when it yields or breaks. Our DFT code, VASP or ABINIT gives the forces and stresses, and our own scripts fit the constants to them. Outside our DFT code they also relax the atoms, and they correct VASP's stress for its cutoff."}, "notes": ["Our DFT code strained the relaxed crystal, in PBE+D3."], "values": {"bulk_modulus_in_GPa": 54, "shear_modulus_in_GPa": 28, "Young's_modulus_in_GPa": 71}, "structure": {"cell": {"a": 11.673, "b": 4.067, "c": 14.486}, "sites": [["Pb", "4c", 0.2508, 0.25, 0.1521], ["Bi", "4c", 0.0657, 0.25, 0.8913], ["Bi", "4c", 0.1038, 0.25, 0.4023], ["S", "4c", 0.017, 0.25, 0.2144], ["S", "4c", 0.0551, 0.25, 0.5916], ["S", "4c", 0.2631, 0.25, 0.7997], ["S", "4c", 0.3359, 0.25, 0.5128]], "relaxed_in": "PBE+D3", "starting_structure": "a measured one from the Crystallography Open Database"}, "notes_on_the_results": {"notes": ["Elastic constants in GPa (atoms relaxed under strains of about 1%, x along a and y in the plane of a and b): C₁₁ = 81.4, C₁₂ = 35.6, C₁₃ = 31.1, C₂₂ = 94.7, C₂₃ = 45.6, C₃₃ = 88.6, C₄₄ = 38.9, C₅₅ = 25.2, C₆₆ = 26.8.", "A polycrystal, by Hill's mean: bulk modulus 54.0 GPa, shear modulus 27.9 GPa, Young's modulus 71.3 GPa, Poisson's ratio 0.28."]}, "run_times": {"this_calculation": ["Our DFT code, PBE+D3 relaxation in a fixed cell for the elastic constants, 7 runs (28 atoms, 32 k-points, 6 steps): 27 to 57 s each on 16 vCPUs, summing to 5.0 min."]}}